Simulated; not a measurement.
{"formula": "BaPd2O3", "space_group": "I4_1/amd", "property": "spin–orbit splittings at the band edges", "method": {"name": "r²SCAN with spin–orbit coupling", "program": "dft", "known_error": "In our tests on 11 semiconductors with no atom heavier than tellurium, r²SCAN's split-off energies were typically 5% under the measured ones (in Carrier and Wei, arXiv:cond-mat/0403409), while its gaps are usually too narrow, and its spin splittings have had only one test against measurement (Sakano et al., arXiv:1205.3005)."}, "notes": ["The bands, and so the gap, were made self-consistent with spin–orbit coupling, with no atom moved.", "The crystal has an inversion, which with time reversal keeps every level twofold, so no band's spins are split.", "Coordinates of k are in the reciprocal axes of the conventional cell.", "The remaining notes are on the crystal's structure and ground state.", "In our tests on compounds of Rh, Ir, Pd, Pt or Au with oxygen or a halogen, the gap in r²SCAN was typically 30 to 50% narrower than HSE06's, which may itself be too wide."], "structure": {"origin_choice": 2, "cell": {"a": 5.927, "c": 10.767}, "sites": [["Ba", "4a", 0, 0.75, 0.125], ["Pd", "8d", 0, 0, 0.5], ["O", "4b", 0, 0.25, 0.375], ["O", "8e", 0, 0.25, 0.1212]], "relaxed_in": "r²SCAN", "starting_structure": "a guess, made by putting other elements into another crystal's structure, and relaxing or resizing it with learned potentials"}, "values": {"r²SCAN_gap_without_the_coupling_eV": 1.26, "r²SCAN_gap_with_the_coupling_eV": 1.26, "valence_top_at": "zone-boundary point k = (0, 0, 1)", "conduction_bottom_at": "near k = (0.31, 0.31, 0)", "valence_spin_splitting_meV": 0, "valence_spin_splitting_coefficient_α_eV_Å": 0, "conduction_spin_splitting_meV": 0, "conduction_spin_splitting_coefficient_α_eV_Å": 0}, "ground_state": {"method": "r²SCAN", "program": "dft", "energy_above_hull_meV_per_atom": 9, "magnetic_order": "none"}, "notes_on_the_results": {"notes": ["Without the coupling, neither edge is a threefold level that lies clear of the other bands, so no split-off energy is given.", "The remaining notes are on the crystal's structure and ground state.", "The crystal's relaxation began in space group P4_12_12 with 24 atoms in the primitive cell, and ended within 0.03 Å of the higher symmetry of space group I4_1/amd."]}, "run_times": {"this_property": ["r²SCAN+SOC single point with band energies (12 atoms, 75 k-points, with a search for the band edges over many further k-points): 26 s on 16 vCPUs (AMD EPYC)."]}}